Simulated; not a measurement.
{"formula": "Ba3Sn2N2", "space_group": "P2_1/m", "property": "electric field gradients and quadrupole couplings", "method": {"name": "r²SCAN+rVV10", "program": "dft", "known_error": "In our tests on 74 crystals, 83 quadrupole couplings of various elements lay typically 10% from the measured ones, and within 25% four times in five, though small ones can be far off."}, "notes": ["The gradients are for atoms at rest. Vzz is the tensor's principal value of largest size. A coupling is the size of eQVzz/h, for the isotope's tabulated quadrupole moment Q (Stone, IAEA, INDC(NDS)-0833, 2021). A site's number counts its element's sites in the structure's order.", "Spin–orbit coupling is left out, which can move the gradients at and beside Sn. In our tests it moved some heavy elements' by next to nothing, and Bi's in Bi₂Se₃ by over half."], "caution": "Some of these results are doubtful; see the notes after them.", "structure": {"cell": {"a": 9.908, "b": 4.18, "c": 10.455, "beta": 112.44}, "sites": [["Ba", "2e", 0.02, 0.25, 0.1677], ["Ba", "2e", 0.633, 0.25, 0.8607], ["Ba", "2e", 0.8267, 0.25, 0.4466], ["Sn", "2e", 0.261, 0.25, 0.8468], ["Sn", "2e", 0.4077, 0.25, 0.4372], ["N", "2e", 0.0671, 0.25, 0.6699], ["N", "2e", 0.1774, 0.25, 0.005]], "relaxed_in": "r²SCAN+rVV10", "starting_structure": "a calculated one from the Open Quantum Materials Database"}, "values": {"sites": {"Ba1": {"Vzz_1e21_V_per_m2": -10.3, "asymmetry": 0.23, "isotope": "137Ba", "quadrupole_coupling_size_MHz": 58.6, "highest_NQR_line_MHz": 29.6}, "Ba2": {"Vzz_1e21_V_per_m2": 11.0, "asymmetry": 0.12, "isotope": "137Ba", "quadrupole_coupling_size_MHz": 62.5, "highest_NQR_line_MHz": 31.3}, "Ba3": {"Vzz_1e21_V_per_m2": 1.24, "asymmetry": 0.55, "isotope": "137Ba", "quadrupole_coupling_size_MHz": 7.06, "highest_NQR_line_MHz": 3.7}, "Sn1": {"Vzz_1e21_V_per_m2": 18.7, "asymmetry": 0.83}, "Sn2": {"Vzz_1e21_V_per_m2": 9.42, "asymmetry": 0.58}, "N1": {"Vzz_1e21_V_per_m2": 2.87, "asymmetry": 0.74, "Vzz_axis": "towards a neighbouring Sn", "isotope": "14N", "quadrupole_coupling_size_MHz": 1.42, "highest_NQR_line_MHz": 1.33}, "N2": {"Vzz_1e21_V_per_m2": 2.92, "asymmetry": 0.74, "Vzz_axis": "towards a neighbouring Sn", "isotope": "14N", "quadrupole_coupling_size_MHz": 1.44, "highest_NQR_line_MHz": 1.35}}}, "ground_state": {"method": "r²SCAN+rVV10", "program": "dft", "energy_above_hull_meV_per_atom": 72, "magnetic_order": "none"}, "notes_on_the_results": {"notes": ["By Löwdin's projections, N1's p orbital along the axis of Vzz holds 1.28 electrons, and the two across it 1.44 each on average; N2's p orbital along the axis of Vzz holds 1.29 electrons, and the two across it 1.44 each on average. These counts move charge from anions to cations, so they compare only between sites with like neighbours, and to about 0.03 electron. In our tests an imbalance of under 0.2 electron followed the gradient poorly.", "At Ba1, Ba2, Ba3, Sn1 and Sn2, a coarser mesh of k-points may change the gradient by up to a quarter, or by 0.04 × 10²¹ V/m² where it is small.", "Where the asymmetry is near 1, Vzz's sign and axis say little."]}, "run_times": {"this_property": ["r²SCAN+rVV10 single point with electric field gradients, 2 runs (14 atoms): 15 s (240 k-points) and 27 s (480 k-points) on 16 vCPUs (Intel Xeon).", "r²SCAN+rVV10 single point (14 atoms, 240 k-points): 27 s on 16 vCPUs (Intel Xeon).", "Together these used 18 vCPU-minutes."]}}